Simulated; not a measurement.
{"formula": "Li2TaNbIr2Al2", "space_group": "P-4m2", "property": "relaxed structure and formation energy", "method": {"name": "r²SCAN", "program": "dft", "known_error": "On alloys and other crystals with few anions or none in our tests, it missed measured formation enthalpies by 0.05 eV per atom and volumes by 1.5% on average. Its competing phases and elements may have used any of our builds. Put on one zero, their energies agreed within 0.13 meV per atom in nine of ten, but about one magnetic run in fifty ended in another state."}, "notes": ["A learned potential took the relaxation's first steps, and DFT finished it. No distortion of lower symmetry was looked for, except any that an order of spins or orbitals brings, so the crystal may be unstable against one.", "The values with spin–orbit coupling rest on a further run, with no atom moved. All the others leave it out.", "The hull is built from a list of measured and predicted phases of these elements, in the same method. Most of those were relaxed by a learned potential and then loosely by DFT, which in a few left the potential's cell as it was.", "In our tests the cohesive energies of 22 transition metals missed by 0.4 eV per atom on average, and a compound carries its elements' errors in proportion.", "A label such as Al1 counts that element's sites, in the structure's order.", "Our list of phases has no other structure of this formula, so none was compared.", "In an intermetallic compound, boride, carbide or silicide of a transition metal, the gap in r²SCAN can be too wide as well as too narrow."], "caution": "Some of these results are doubtful; see the notes after them.", "structure": {"cell": {"a": 4.337, "c": 6.134}, "sites": [["Li", "2g", 0, 0.5, 0.2508], ["Ta", "1a", 0, 0, 0], ["Nb", "1c", 0.5, 0.5, 0.5], ["Ir", "2g", 0, 0.5, 0.7514], ["Al", "1b", 0.5, 0.5, 0], ["Al", "1d", 0, 0, 0.5]], "relaxed_in": "r²SCAN", "before_relaxation": {"source": "a calculated one from the Open Quantum Materials Database", "space_group": "P-4m2", "cell": {"a": 4.352, "c": 6.155}, "sites": [["Li", "2g", 0, 0.5, 0.2503], ["Ta", "1a", 0, 0, 0], ["Nb", "1c", 0.5, 0.5, 0.5], ["Ir", "2g", 0, 0.5, 0.7514], ["Al", "1b", 0.5, 0.5, 0], ["Al", "1d", 0, 0, 0.5]]}}, "values": {"formation_energy_eV_per_atom": -0.75, "energy_above_hull_meV_per_atom": 0, "cohesive_energy_eV_per_atom": 5.62, "band_gap_eV": 0.39, "gap_is_direct": false, "least_direct_gap_eV": 1.17, "density_g_per_cm3": 10.45, "volume_Å3_per_atom": 14.42, "magnetic_order": "none", "formation_energy_with_spin_orbit_eV_per_atom": -0.753, "band_gap_with_spin_orbit_eV": 0.35, "least_direct_gap_with_spin_orbit_eV": 1.08, "dimensions_of_bonding": 3, "is_polar": false, "nearest_neighbours_Å": {"Ir–Al": 2.65, "Li–Al": 2.65, "Li–Nb": 2.65, "Ta–Ir": 2.65}, "neighbours": {"Li": "2 Nb at 2.65 Å, 4 Al (2 at 2.65 and 2 at 2.66 Å), 2 Ta at 2.66 Å and 6 Ir (1 at 3.06 and 5 at 3.07 Å)", "Ta": "4 Ir at 2.65 Å, 4 Li at 2.66 Å and 6 Al at 3.07 Å", "Nb": "4 Li at 2.65 Å, 4 Ir at 2.66 Å and 6 Al at 3.07 Å", "Ir": "2 Ta at 2.65 Å, 4 Al (2 at 2.65 and 2 at 2.66 Å), 2 Nb at 2.66 Å and 6 Li (1 at 3.06 and 5 at 3.07 Å)", "Al1": "4 Ir at 2.65 Å, 4 Li at 2.66 Å, 4 Ta at 3.07 Å and 2 Nb at 3.07 Å", "Al2": "4 Li at 2.65 Å, 4 Ir at 2.66 Å, 4 Nb at 3.07 Å and 2 Ta at 3.07 Å"}, "lowest_mixture_of_other_formulas": [{"formula": "LiNbIrAl", "space_group": "F-43m", "share_of_atoms": 0.5, "formation_energy_eV_per_atom": -0.749, "structure_is_from": "OQMD"}, {"formula": "LiTaIrAl", "space_group": "F-43m", "share_of_atoms": 0.5, "formation_energy_eV_per_atom": -0.751, "structure_is_from": "OQMD"}], "energy_above_that_mixture_meV_per_atom": 0}, "notes_on_the_results": {"notes": ["With a gap as narrow as this crystal's, r²SCAN can put the wrong valley lowest, as it does in Ge.", "The formation energy is relative to bcc Li, bcc Ta, bcc Nb, fcc Ir and fcc Al.", "No moments survive from a start with parallel spins.", "The band gap is indirect, from a point near k = (0.25, 0.25, 0) to M. The least direct gap lies at M. Here k is in the reciprocal axes of the conventional cell."]}, "run_times": {"relaxation_and_ground_state": ["The learned potential PET-MAD, first guess at the structure, which DFT may not use (8 atoms): 13 s on 4 vCPUs (Intel Xeon).", "r²SCAN single point, 4 runs (8 atoms): from 7 s (96 k-points) to 24 s (432 k-points) on 4 vCPUs (Intel Xeon), summing to 54 s.", "r²SCAN relaxation (8 atoms, 150 k-points, 4 steps): 18 s on 4 vCPUs (Intel Xeon).", "r²SCAN single point with band energies, 2 runs (8 atoms, 245 k-points): 18 s (bands at 16 k-points) and 30 s (bands at 101 k-points) on 4 vCPUs (Intel Xeon).", "r²SCAN+SOC single point with band energies (8 atoms, 96 k-points, bands at 10 k-points): 17 s on 4 vCPUs (Intel Xeon).", "Together these used 10 vCPU-minutes."]}}